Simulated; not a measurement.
{"molecule": "Mg(OEt)", "what": "The cross section and rate for the ionisation of ethoxomagnesium by electrons, with its polarisability, in the gas", "formula": "C2H5MgO", "ligands": {"OEt": "ethoxo"}, "about": "Each species is calculated as one molecule in vacuum, in its lowest form found. Molecules are chosen to fill series, and some have never been made.", "series": ["The ions of M(OEt), in the gas", "The ions of MgX, in the gas"], "method": {"structure": "The lowest form found of the neutral, a doublet, from starts that the learned potential OrbMol-v2 proposed. It was relaxed in ωB97X-D3(BJ), in PySCF.", "cross_section": "The binary-encounter-Bethe (BEB) model of Kim and Rudd (Phys. Rev. A 50, 3954), a formula with no fitted constant, on the binding and kinetic energies of Hartree–Fock orbitals from PySCF 2.15.1. Those are in def2-TZVP. The level with the largest share (96%) of the orbital that ωB97X-D3(BJ)'s ion lacks is moved to ωB97M-V's vertical ionisation energy, as is any that lies above that, and the others keep Hartree–Fock's energies, which are often too deep. The rates depend strongly on those levels, so they're rougher than the peak. It's the total over all the ions that a collision gives, but leaves out excitation followed by autoionisation. Orbitals of like energies are listed together. Atoms beyond Ne have that basis uncontracted, and SBKJC core potentials, after Huo and Kim (Chem. Phys. Lett. 319, 576). Ionisation from those cores is left out.", "on_G₀W₀'s_levels": "The same sum, on ωB97X-D3(BJ)'s orbitals in that basis, with their binding energies from PySCF's G₀W₀ (density-fitted, by analytic continuation), and with no level moved. Each estimates a band of the photoelectron spectrum, without spin–orbit coupling, though beyond about 20 eV a real band often breaks up into satellites. Levels that DFT puts deeper than 40 eV only keep DFT's energies, and are marked so. A level's make-up is Löwdin's, in the free atoms' orbitals. Each spin has levels of its own, which only roughly stand for the ion's multiplets.", "dipole_and_polarisability": "ωB97M-V without its VV10 term, in PySCF, with all electrons in x2c-TZVPPall and diffuse functions. The polarisability is the electronic part alone, from the dipole in small static fields."}, "checks_against_measurements": ["On 13 measured peak cross sections of main-group molecules (etchants, CO2 and halides of Si, Ga, Ge and Sn), BEB on Hartree–Fock's levels is off by a mean of 1.54 Å² (20.6%), and it misses the limits that were set beforehand (20% in values, 50% in their differences, and 85% of those with the right sign). Its mean signed error is -9.8%, and its largest is 3.71 Å². Its differences between related molecules are 38% off, and 10 of the 11 that are clearly not zero have the right sign. On those 13, BEB on G₀W₀'s levels is off by 22.7%, and misses the limits too. On 7 more (alcohols, oxides of nitrogen and C2H2), which are too few to judge, the two are off by 12.5% and 20.6%, or 16.1% and 19.5% with a rough value for SiMe4.", "The rates, and the cross sections away from the peak, aren't checked.", "On 240 measured photoelectron bands up to 20 eV, of 50 small closed-shell molecules with no metal (matched in order), G₀W₀ is off by a mean of 0.24 eV (1.6%) and at most 1.0 eV, which passes the limit of 3% that was set beforehand. On 58 measured first bands of closed shells, many with heavy atoms, G₀W₀ is off by a mean of 0.15 eV (1.3%) and at most 0.5 eV, which passes the limit of 3% that was set beforehand. Radicals' aren't checked.", "On 16 measured polarisabilities (of hydrides, halides, three metallocenes and OsO4), ωB97M-V is off by a mean of 0.31 Å³ (3.6%), which passes the limit of 6% that was set beforehand, as do its trends. It had no case like this one, so this counts as unchecked."], "vertical_ionisation_energy_eV": {"ωB97M-V": 7.31, "PBE0-D3(BJ)": 7.52, "r²SCAN-D4": 7.48, "B2GP-PLYP-D3(BJ)": 7.43, "CCSD(T)": 7.38}, "Hartree–Fock_orbitals_[binding_eV,kinetic_eV,electrons]": [[7.5, 6.1, 1, "moved to the ionisation energy"], [10.6, 50.6, 4], [13.6, 32.4, 4], [14.8, 41.6, 2], [16.3, 39.7, 2], [16.6, 27.9, 2], [21.8, 39.3, 2], [26.5, 39.6, 2], [34.4, 68.6, 2], [305.3, 436.0, 4], [557.2, 794.4, 2]], "BEB_cross_section_Å²": {"8 eV": 0.211, "10 eV": 0.798, "12 eV": 1.51, "15 eV": 2.68, "20 eV": 4.87, "30 eV": 7.75, "50 eV": 9.9, "70 eV": 10.2, "100 eV": 9.79, "200 eV": 7.64, "500 eV": 4.44, "1000 eV": 2.68}, "its_peak": {"eV": 68, "Å²": 10.2}, "BEB_rate_coefficient_for_Maxwellian_electrons_m³_per_s": {"kT = 2 eV": {"value": 8.9e-16, "with_the_methods'_highest_and_lowest_ionisation_energies": [7.8e-16, 8.9e-16]}, "kT = 3 eV": {"value": 4.5e-15, "with_the_methods'_highest_and_lowest_ionisation_energies": [4.2e-15, 4.5e-15]}, "kT = 5 eV": {"value": 2.1e-14, "with_the_methods'_highest_and_lowest_ionisation_energies": [2e-14, 2.1e-14]}, "kT = 10 eV": {"value": 8.5e-14, "with_the_methods'_highest_and_lowest_ionisation_energies": [8.3e-14, 8.5e-14]}}, "on_G₀W₀'s_levels": {"G₀W₀_levels_[binding_eV,kinetic_eV,electrons,make-up]": [[7.6, 7.1, 1, "80% Mg 3s"], [9.4, 53.0, 4, "73% O 2p"], [12.8, 32.5, 3, "48% C 2p, 37% H 1s"], [13.0, 32.6, 1, "50% C 2p, 36% H 1s"], [13.7, 41.1, 2, "56% C 2p, 30% O 2p"], [15.1, 39.9, 1, "38% C 2p, 37% O 2p"], [15.2, 40.3, 1, "38% O 2p, 37% C 2p"], [15.5, 27.2, 2, "60% C 2p, 26% H 1s"], [19.6, 40.7, 2, "30% H 1s, 30% C 2s"], [23.3, 41.1, 2, "49% C 2s, 27% H 1s"], [29.1, 68.3, 2, "64% O 2s"], [279.3, 435.5, 4, "99% C 1s", "DFT's"], [521.0, 793.8, 2, "100% O 1s", "DFT's"]], "BEB_cross_section_Å²": {"8 eV": 0.101, "10 eV": 0.744, "12 eV": 1.62, "15 eV": 3.06, "20 eV": 5.58, "30 eV": 8.81, "50 eV": 11.1, "70 eV": 11.4, "100 eV": 10.9, "200 eV": 8.45, "500 eV": 4.89, "1000 eV": 2.95}, "its_peak": {"eV": 66, "Å²": 11.4}, "BEB_rate_coefficient_for_Maxwellian_electrons_m³_per_s": {"kT = 2 eV": 8.7e-16, "kT = 3 eV": 4.8e-15, "kT = 5 eV": 2.3e-14, "kT = 10 eV": 9.6e-14}, "agreement": "Its first level, at 7.61 eV, is 4% above ωB97M-V's vertical ionisation energy. Its peak is 12% above that on Hartree–Fock's levels, and its rate at kT = 3 eV is 6% above theirs."}, "in_ωB97M-V": {"dipole_moment_D": 1.87, "mean_polarisability_Å³": 11.9}, "atoms_in_ωB97X-D3(BJ)_Å": "Mg 0.000 0.000 0.000; C -0.010 2.064 -3.336; C 0.150 2.525 -1.891; O 0.099 1.464 -1.001; H -0.971 1.559 -3.469; H 0.786 1.360 -3.599; H 0.035 2.912 -4.027; H -0.641 3.254 -1.658; H 1.107 3.059 -1.789", "run_times": ["ωB97X-D3(BJ) relaxations of a neutral species, with its vibrations, and its single points in four functionals and with spin–orbit coupling, and its ions at that structure, its Hartree–Fock orbitals and its dipole in small fields, in PySCF (9 atoms): 409 s on 4 vCPUs (AMD EPYC).", "ωB97X-D3(BJ) single points of a neutral and its cation, with the neutral's Hartree–Fock orbitals and G0W0 levels, in PySCF (9 atoms): 31 s on 4 vCPUs (AMD EPYC)."]}